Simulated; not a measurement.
{"title": "the first reaction of Cl₂ near the Si–Si dimer bond of (*Ge)₂(*SiCl)SiCl, on Si(100)-(2×1), with one Cl on each dimer atom", "sort": "an etchant's first reaction at a bond", "process": "chemical etching, by neutral molecules or atoms in a vacuum, with no ions, light or solvent", "equation": "the surface + Cl₂(g) → Cl (held as an anion, with a Bader charge of -0.6, near the surface but with no covalent bond to it) + Cl (on the site's own Si49 and its neighbour Si52), with the surface's Si49–Si52 (the named bond) parted", "notation": "A star marks an atom that is bound to the rest of the solid, a dot a dangling bond, and (g) one molecule or atom in the gas.", "surface": "Si(100)-(2×1), with one Cl on each dimer atom. Ge took the place of two of the Si atoms that bind the reacting atom to the solid.", "molecules": ["Cl₂, chlorine"], "method": {"slab": "The slab was cut from the bulk crystal, with 7 atomic layers and an H-capped back. The lowest 2 layers and their H are held. For this record DFT relaxed all but the 32 held atoms of the slab's 80 (Ge₂Si₅₄H₁₆Cl₈), in a periodic cell of 10.87 by 10.87 Å at 90° (1.18 nm²) that is 27.5 Å high.", "dft": "Plane-wave PAW DFT, with a cutoff of 510 eV (around which the plane waves fade out), a 2×2 mesh of k-points shifted from Γ by 0.5 and 0.5 of a step, Gaussian smearing of 0.01 eV and a dipole correction. Each gas is one molecule in a box, at the same cutoff. Structures were converged on r²SCAN+rVV10's own forces, to 0.03 eV/Å unless a doubt says otherwise, by our optimiser, in which a learned potential only chooses the next point. Each energy is then a single point with a search for lower electronic states, magnetic ones included. The values in HSE06-D3(BJ), rev-vdW-DF2 and RPBE are such single points on r²SCAN+rVV10's structures, and not those methods' own minima or saddles. RPBE has no dispersion term, so can put a state that dispersion binds, as it does a large adsorbed molecule, far too high.", "search": "Paths were searched with the potential PET-MAD (PET-MAD-S 1.6, learned from r²SCAN without spin), with D3(BJ) added. From 3 choices of reacting atoms it relaxed 110 poses with the bonds half made, tried to climb from 18 of them to saddles, and drove the bonds from 10 other starts, and found 12 paths, repeats included. The choices were of these sorts: end on; side on. One of the lowest paths was then tried in DFT. Each saddle has a negative curvature in DFT, and was followed down on both sides. A lower path, or another reaction altogether, may exist. Any barrier between the gas and the path's start wasn't searched for in DFT. Beside those counts, a second search from 34 new starts, with another learned potential, offered DFT no further path. Paths that begin after some other reaction were refused.", "clusters": "A value “on a cluster” is the slab's in HSE06-D3(BJ), plus the named method's less HSE06-D3(BJ)'s on H12Cl4Ge2Si7, which is cut from each structure around the reacting atoms, with H on its 12 cut bonds. A gas is its own cluster. Those runs are the DFT code's, all-electron and scalar-relativistic, with the functionals in x2c-TZVPPall with added diffuse functions, and with no counterpoise correction. Whatever the cluster leaves out, such as most of a molecule's binding by dispersion, stays the hybrid's. As a test of the cut, the change from r²SCAN+rVV10 to HSE06-D3(BJ) in the barrier differs by 0.01 eV between cluster and slab, or 1% of that value.", "zero_point_terms": "They are harmonic, from the vibrations of 7 atoms at and around the reacting bonds, with all the others held.", "warnings": "The optimiser's points go through the program's interface for dynamics, which can warn of a trajectory's energy whenever the search jumps to an unrelated structure. A real change of electronic state at a given structure shows against its single point, and is then listed as a doubt."}, "known_errors": ["Where 17 saddles from the same search were set against experiments, mostly for small molecules on silicon and metals, r²SCAN+rVV10's energy from the gas was off by 0.38 eV on average (70% of their mean size), and too low in 16. Against seven measured activation energies of eliminations from silanes, halodisilanes and germanes in the gas, r²SCAN+rVV10 with zero-point terms was off by 0.18 eV on average (8%), and missed our mark on the changes between like reactions (0.28 eV off, or about 100% of their mean size). On those molecules ωB97M-V (7%) and CCSD(T) (5%) met our marks. The highest step of one atom's removal didn't predict the measured activation energies of eight whole etches of Si and SiO₂, and missed our mark. Three of those, all by halogens or their atoms, had a stage for which no path to a stable product was found, and the other five were off by 0.8 eV on average (about 80%).", "In a random 44 steps with a whole barrier, a harder search from another seed moved that by a mean 0.04 eV (3%), and lowered no highest saddle by over 0.05 eV, but in two it found only a barrier 0.3 or 0.5 eV (5 or 48%) higher. Of eight with a partial or stray path, it lowered one by 1.05 eV (75% of those barriers' mean). Of 11 with no barrier, it gave a saddle in one. ", "Energies are electronic ones, extrapolated to no smearing, with no zero-point, thermal or entropy terms and no spin–orbit coupling. They hold for this slab and coverage, and the slab's size wasn't varied for this case.", "Only this bond was searched, so the etchant may react more easily at another. "], "doubts": ["Some of these results are doubtful; see the notes after them."], "reacting_bonds": {"mechanism_searched": "A search for the cleavage of just this bond found no path from the whole etchant and surface. So this one asked only for one Cl–Cl bond's parting beside it, and the equation tells what followed.", "how_the_search_began": "end on", "bonds_to_break": ["Cl81–Cl82"], "pairs_that_the_search_drew_together": ["Si52–Cl81"]}, "outcome": "One saddle was found on the path.", "values": [{"quantity": "barrier", "definition": "The energy of the saddle less that of the path's start.", "eV": {"r²SCAN+rVV10": 0.63, "HSE06-D3(BJ)": 0.79, "rev-vdW-DF2": 0.55, "RPBE": 1.16, "ωB97M-V on a cluster": 0.99}, "agreement": "The slab's 3 methods with dispersion span 0.24 eV, or 38% of r²SCAN+rVV10's value.", "zero_point_term_to_add_eV": {"r²SCAN+rVV10": -0.01}}, {"quantity": "saddle's energy from the gas", "definition": "The energy of the saddle less that of the reactants apart. It's negative where the saddle lies below the gas's level.", "eV": {"r²SCAN+rVV10": 0.46, "HSE06-D3(BJ)": 0.6, "rev-vdW-DF2": 0.39, "RPBE": 1.27, "ωB97M-V on a cluster": 0.82}, "agreement": "The slab's 3 methods with dispersion agree on the sign, and span 0.21 eV, or 46% of r²SCAN+rVV10's value. RPBE, without dispersion, has the same sign as r²SCAN+rVV10.", "zero_point_term_to_add_eV": {"r²SCAN+rVV10": 0.0}}, {"quantity": "reverse barrier", "definition": "The energy of the saddle less that of the path's end.", "eV": {"r²SCAN+rVV10": 0.69, "HSE06-D3(BJ)": 0.61, "rev-vdW-DF2": 0.56, "RPBE": 0.44, "ωB97M-V on a cluster": 0.71}, "agreement": "The slab's 3 methods with dispersion span 0.13 eV, or 19% of r²SCAN+rVV10's value.", "zero_point_term_to_add_eV": {"r²SCAN+rVV10": -0.03}}, {"quantity": "largest rise", "definition": "Each method's own largest rise from one state to a later one, between the reactants and the products, among the states that it calculated. In r²SCAN+rVV10 it's from the path's start to the saddle.", "eV": {"r²SCAN+rVV10": 0.63, "HSE06-D3(BJ)": 0.79, "rev-vdW-DF2": 0.55, "RPBE": 1.27, "ωB97M-V on a cluster": 0.99}, "agreement": "The slab's 3 methods with dispersion span 0.24 eV, or 38% of r²SCAN+rVV10's value.", "zero_point_term_to_add_eV": {"r²SCAN+rVV10": -0.01}}, {"quantity": "adsorption energy", "definition": "The energy of the path's start less that of the reactants apart. It's negative where the gas binds, before it reacts. Only places near the reacting sites were searched.", "eV": {"r²SCAN+rVV10": -0.18, "HSE06-D3(BJ)": -0.2, "rev-vdW-DF2": -0.16, "RPBE": 0.11, "ωB97M-V on a cluster": -0.18}, "agreement": "The slab's 3 methods with dispersion agree on the sign, and span 0.04 eV, or 22% of r²SCAN+rVV10's value. RPBE, without dispersion, has the opposite sign to r²SCAN+rVV10.", "zero_point_term_to_add_eV": {"r²SCAN+rVV10": 0.01}}, {"quantity": "reaction energy", "definition": "The energy of the path's end less that of the reactants apart. It's negative where the step releases energy. The product is the minimum in which this path ends, and may not be the lowest.", "eV": {"r²SCAN+rVV10": -0.24, "HSE06-D3(BJ)": -0.01, "rev-vdW-DF2": -0.17, "RPBE": 0.83, "ωB97M-V on a cluster": 0.1}, "agreement": "The slab's 3 methods with dispersion agree on the sign, and span 0.23 eV, or 96% of r²SCAN+rVV10's value. RPBE, without dispersion, has the opposite sign to r²SCAN+rVV10. ωB97M-V on a cluster has the opposite sign to r²SCAN+rVV10.", "zero_point_term_to_add_eV": {"r²SCAN+rVV10": 0.03}}], "rate_constants": {"about": "log₁₀ of rates in s⁻¹ over one saddle at one site, by harmonic transition-state theory. Each takes its method's energies, and r²SCAN+rVV10's quantum vibrations of the atoms that the zero-point terms cover, with those under 50 cm⁻¹ raised to that. The spread is that of the methods with dispersion. It isn't the whole error, since tunnelling, other paths, anharmonic motion and the other atoms' entropy are left out. None is given where a barrier is too low for the theory, or from a molecule that the method binds by under 3kT. They haven't been checked against measurements, and aren't rates of growth or etching.", "tables": [{"of": "From the gas over the saddle. It's for a free site and an ideal gas at 1 Torr, and holds while adsorbed molecules mostly desorb again. None is given where they would mostly fill the site.", "rates": [{"celsius": 25, "log10_per_second": {"r²SCAN+rVV10": -6.0, "HSE06-D3(BJ)": -8.3, "rev-vdW-DF2": -4.8, "RPBE": -19.8, "ωB97M-V on a cluster": -12.0}, "spread_in_decades": 7.2}, {"celsius": 250, "log10_per_second": {"r²SCAN+rVV10": -2.4, "HSE06-D3(BJ)": -3.7, "rev-vdW-DF2": -1.7, "RPBE": -10.2, "ωB97M-V on a cluster": -5.8}, "spread_in_decades": 4.1}, {"celsius": 600, "log10_per_second": {"r²SCAN+rVV10": -0.3, "HSE06-D3(BJ)": -1.1, "rev-vdW-DF2": 0.1, "RPBE": -5.0, "ωB97M-V on a cluster": -2.4}, "spread_in_decades": 2.5}]}, {"of": "From the path's start over the saddle. The molecule can desorb instead, so this doesn't rank gases by how readily they react.", "rates": [{"celsius": 25, "log10_per_second": {"r²SCAN+rVV10": 0.9, "HSE06-D3(BJ)": -1.8, "rev-vdW-DF2": 2.4, "RPBE": null, "ωB97M-V on a cluster": -5.2}, "spread_in_decades": 7.6}, {"celsius": 250, "log10_per_second": {"r²SCAN+rVV10": 5.5, "HSE06-D3(BJ)": 3.9, "rev-vdW-DF2": 6.3, "RPBE": null, "ωB97M-V on a cluster": 2.0}, "spread_in_decades": 4.3}]}, {"of": "Backwards from the path's end over the saddle.", "rates": [{"celsius": 25, "log10_per_second": {"r²SCAN+rVV10": 1.2, "HSE06-D3(BJ)": 2.7, "rev-vdW-DF2": 3.6, "RPBE": 5.5, "ωB97M-V on a cluster": 0.9}, "spread_in_decades": 2.7}, {"celsius": 250, "log10_per_second": {"r²SCAN+rVV10": 6.2, "HSE06-D3(BJ)": 7.0, "rev-vdW-DF2": 7.5, "RPBE": 8.6, "ωB97M-V on a cluster": 6.0}, "spread_in_decades": 1.5}, {"celsius": 600, "log10_per_second": {"r²SCAN+rVV10": 8.9, "HSE06-D3(BJ)": 9.4, "rev-vdW-DF2": 9.6, "RPBE": 10.3, "ωB97M-V on a cluster": 8.7}, "spread_in_decades": 0.9}]}]}, "states": {"about": "All of these are r²SCAN+rVV10's, unless a key names another method. An atom's number is its place in the cell, and a bonded neighbour is any atom within about 1.3 times the sum of the covalent radii, which at a saddle can be a mere contact. Energies count from the surface before the step, with any arriving gas far away. An imaginary wavenumber is from DFT's curvature along a direction that the optimiser's model gave, so its size is a lower limit. Bader's charges are left out where their basins were doubtful, and on a slab with covalent bonds between like atoms, where their signs can mislead. Löwdin's are on another scale, and are too positive by the electrons that their orbitals miss, as their mean shows. A slab's gap and edges are those of the whole thin slab at its k-points, surface states and underside included, so they aren't the material's own. Those points omit Γ, so they can overstate even the slab's gap, and serve only to compare states. Where a molecule has no bound empty level, its LUMO is a state of its box. The dipole is the whole cell's, and is positive where its positive end is on top.", "in_order": [{"state": "the surface before the step", "is": "a minimum", "bonded_neighbours_Å": {"Si52": "Cl76 2.06, Si43 2.36, Si44 2.36, Si49 2.41"}, "loewdin_charges_e": {"Si52": 0.37, "mean of all atoms": 0.04}, "gap_eV": {"r²SCAN+rVV10": 1.5, "HSE06-D3(BJ)": 1.94}, "band_edges_from_the_vacuum_eV": {"r²SCAN+rVV10": {"highest_filled": -6.16, "lowest_empty": -4.66}, "HSE06-D3(BJ)": {"highest_filled": -6.49, "lowest_empty": -4.55}}, "dipole_e_Å": -0.65}, {"state": "the arriving gas", "is": "a molecule of Cl₂", "lengths_Å": {"Cl81–Cl82": 1.99}, "bonded_neighbours_Å": {"Cl81": "Cl82 1.99", "Cl82": "Cl81 1.99"}, "loewdin_charges_e": {"Cl81": 0.05, "Cl82": 0.05, "mean of all atoms": 0.05}, "homo_lumo_gap_eV": {"r²SCAN+rVV10": 3.47, "HSE06-D3(BJ)": 4.75}}, {"state": "the path's start", "is": "a minimum", "energy_eV": -0.18, "lengths_Å": {"Cl81–Cl82": 1.99, "Si52–Cl81": 4.84}, "bonded_neighbours_Å": {"Si52": "Cl76 2.06, Si44 2.36, Si43 2.36, Si49 2.41", "Cl81": "Cl82 1.99", "Cl82": "Cl81 1.99"}, "loewdin_charges_e": {"Si52": 0.37, "Cl81": 0.05, "Cl82": 0.04, "mean of all atoms": 0.04}, "gap_eV": {"r²SCAN+rVV10": 1.5, "HSE06-D3(BJ)": 1.94}, "dipole_e_Å": -0.67}, {"state": "the saddle", "is": "a saddle", "energy_eV": 0.46, "lengths_Å": {"Cl81–Cl82": 2.11, "Si52–Cl81": 2.74}, "imaginary_wavenumber_per_cm": 85, "bonded_neighbours_Å": {"Si52": "Cl76 2.07, Si43 2.36, Si44 2.37, Si49 2.63", "Cl81": "Cl82 2.11", "Cl82": "Cl81 2.11"}, "loewdin_charges_e": {"Si52": 0.39, "Cl81": 0.04, "Cl82": -0.07, "mean of all atoms": 0.04}, "gap_eV": {"r²SCAN+rVV10": 1.12, "HSE06-D3(BJ)": 1.64}, "dipole_e_Å": -0.73}, {"state": "the path's end", "is": "a minimum", "energy_eV": -0.24, "lengths_Å": {"Cl81–Cl82": 2.61, "Si52–Cl81": 2.27}, "bonded_neighbours_Å": {"Si52": "Cl76 2.04, Cl81 2.27, Si44 2.33, Si43 2.33", "Cl81": "Si49 2.20, Si52 2.27", "Cl82": "none"}, "loewdin_charges_e": {"Si52": 0.5, "Cl81": 0.13, "Cl82": -0.57, "mean of all atoms": 0.04}, "gap_eV": {"r²SCAN+rVV10": 0.85, "HSE06-D3(BJ)": 1.24}, "dipole_e_Å": -1.43, "other_bonds_since_the_reactants": "Si49–Cl81 formed, and Si49–Si52 parted"}]}, "structures": {"about": "Positions in Å of the reacting groups and the atoms that hold them, with the vacuum along +z. The minima and saddles are r²SCAN+rVV10's. The slab is periodic in its plane, so two bonded atoms may be printed a cell apart.", "the path's start": "Si43 4.01 1.42 13.73; Si44 6.74 4.14 13.73; Si49 3.24 4.91 15.00; Si52 4.95 3.21 14.95; Cl76 5.48 2.69 16.87; Cl81 2.88 2.67 19.29; Cl82 1.55 1.48 20.18", "the saddle": "Si43 4.00 1.42 13.77; Si44 6.71 4.18 13.68; Si49 3.19 5.01 15.07; Si52 5.04 3.15 15.00; Cl76 6.27 2.40 16.49; Cl81 3.23 3.14 17.06; Cl82 2.64 2.52 19.00", "the path's end": "Si43 3.99 1.39 13.69; Si44 6.77 4.17 13.68; Si49 2.83 5.32 14.98; Si52 5.24 2.92 14.92; Cl76 6.24 1.95 16.40; Cl81 3.95 4.07 16.39; Cl82 2.89 4.68 18.69"}, "notes_on_the_results": {"doubts": ["By the path's end, Si49–Si52 parted too. The search didn't ask for that, and the energies include it."]}, "run_times": ["r²SCAN+rVV10 relaxation, with the learned potential PET-MAD choosing the steps, 11 runs (80 to 82 atoms): 26 to 120 s each on 16 vCPUs (AMD EPYC, Intel Xeon).", "r²SCAN+rVV10 single point, with a search for lower electronic states, 14 runs (80 to 82 atoms): 52 to 186 s each on 16 vCPUs (AMD EPYC, Intel Xeon).", "search for the step's paths with the learned potential PET-MAD and D3(BJ), 2 runs (82 atoms): 1,040 to 1,089 s each on 16 vCPUs (AMD EPYC, Intel Xeon).", "starts for a second search with the learned potential PET-MAD and D3(BJ), 2 runs (82 atoms): 155 to 173 s each on 8 vCPUs (Intel Xeon).", "searches for saddles and their ends with a learned potential, and not DFT, 2 runs (82 atoms): 125 to 192 s each on one shared H100.", "r²SCAN+rVV10 relaxation of a molecule in the DFT code, with the learned potential PET-MAD choosing the steps (2 atoms): 10 s on 8 vCPUs (AMD EPYC).", "r²SCAN+rVV10 single point of a molecule in the DFT code, with a search for lower electronic states (2 atoms): 13 s on 8 vCPUs (AMD EPYC).", "r²SCAN+rVV10 search for saddles and their ends in the DFT code, with the learned potential PET-MAD choosing the steps, 2 runs (82 atoms): 927 to 2,093 s each on 16 vCPUs (AMD EPYC).", "search for the lowest product with the learned potential PET-MAD and D3(BJ) (82 atoms): 143 s on 16 vCPUs (AMD EPYC).", "rev-vdW-DF2 single point of a molecule in the DFT code, with a search for lower electronic states (2 atoms): 9 s on 8 vCPUs (AMD EPYC).", "RPBE single point of a molecule in the DFT code, with a search for lower electronic states (2 atoms): 5 s on 8 vCPUs (AMD EPYC).", "HSE06-D3(BJ) single point of a molecule in the DFT code, with a search for lower electronic states (2 atoms): 9 s on 8 vCPUs (AMD EPYC).", "ωB97M-V single point of a molecule in the DFT code, with a search for lower electronic states (2 atoms): 19 s on 8 vCPUs (AMD EPYC).", "rev-vdW-DF2 single point, with a search for lower electronic states, 3 runs (80 to 82 atoms): 41 to 63 s each on 16 vCPUs (AMD EPYC, Intel Xeon).", "RPBE single point, with a search for lower electronic states, 3 runs (80 to 82 atoms): 42 to 61 s each on 16 vCPUs (AMD EPYC, Intel Xeon).", "HSE06-D3(BJ) single point, with a search for lower electronic states, 3 runs (80 to 82 atoms): 13 to 14 s each on one H200.", "ωB97M-V single point, with a search for lower electronic states, 3 runs (80 to 82 atoms): 33 to 41 s each on one H200.", "r²SCAN+rVV10 force constants by finite differences in the DFT code, 7 runs (80 to 82 atoms): 262 to 1,115 s each on 16 vCPUs (AMD EPYC, Intel Xeon).", "r²SCAN+rVV10 force constants by finite differences in the DFT code (2 atoms): 23 s on 8 vCPUs (AMD EPYC).", "rev-vdW-DF2 single points on 3 structures in the DFT code, with a search for lower electronic states (82 atoms): 610 s on 16 vCPUs (Intel Xeon).", "RPBE single points on 3 structures in the DFT code, with a search for lower electronic states (82 atoms): 483 s on 16 vCPUs (Intel Xeon).", "HSE06-D3(BJ) single points on 3 structures in the DFT code, with a search for lower electronic states (82 atoms): 1,693 s on 16 vCPUs (Intel Xeon).", "single points of a molecule or a capped cluster in HSE06-D3(BJ), ωB97M-V, r²SCAN+rVV10, in a triple-zeta basis, in the DFT code, 5 runs (2 to 25 atoms): 3 to 44 s each on 8 vCPUs (AMD EPYC).", "search for open lines to the bond with the learned potential PET-MAD and D3(BJ) (82 atoms): 472 s on 16 vCPUs (AMD EPYC).", "search for an intact product with the learned potential PET-MAD and D3(BJ) (82 atoms): 335 s on 16 vCPUs (AMD EPYC)."]}